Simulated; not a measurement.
{"formula": "MgSiAsP", "space_group": "I2_12_12_1", "property": "point defect", "of": {"defect": "Al on Si's site"}, "method": {"name": "HSE06 supercell at one k-point, with the atoms held where r²SCAN left them after a search in PBEsol, and corrected for its size", "program": "VASP 6.6.1, with our DFT code for the band gap and the permittivities, and pydefect 0.10.1 for the correction"}, "notes": ["Charges from +1 to −1 were calculated, in a supercell of 48 atoms whose images lie 10.6 Å apart. There, at one mean-value k-point, away from Γ, VASP relaxed nine defect structures with PBEsol, and then, with r²SCAN, the best at each charge that the defect held. A relaxation stops, often at its first step in the second functional, once it is predicted to gain under 4 meV more in the first or 8 meV in the second, and that gain is counted. One that runs out of steps may have up to 50 meV left. The size correction (after Kumagai and Oba) uses a static permittivity of 10.3 to 10.7 by axis.", "Only the nearest neighbours are listed, so longer bonds may be left out.", "The remaining notes are on the crystal's structure and ground state.", "The gap in r²SCAN is typically 20 to 30% too narrow, by our tests."], "caution": "Some of these results are doubtful; see the notes after them.", "values": {"host_band_gap_eV": 1.89, "stable_charges": [0, -1], "transition_levels": [{"charges": "0/-1", "above_valence_band_eV": null, "below_conduction_band_eV": null}]}, "structure": {"cell": {"a": 5.78, "b": 5.853, "c": 10.44}, "sites": [["Mg", "4c", 0, 0.25, 0.1172], ["Si", "4c", 0, 0.25, 0.621], ["As", "4a", 0.2838, 0, 0.25], ["P", "4b", 0.25, 0.5452, 0]], "relaxed_in": "r²SCAN", "starting_structure": "a calculated one, made by putting other elements into a structure from the Materials Project or the Crystallography Open Database and relaxing it with the learned potential PET-OMat"}, "ground_state": {"method": "r²SCAN", "program": "our DFT code", "energy_above_hull_meV_per_atom": 5, "magnetic_order": "none"}, "notes_on_the_results": {"notes": ["VASP then ran HSE06 on three of the defect's structures and on the perfect cell, with the atoms held. Those are the states that were stable in r²SCAN or might become so, and the hybrid hasn't tested any other charge. The valence-band top is the perfect cell's highest level, moved by r²SCAN's step from its k-point to the true top, and the gap of 1.9 eV is HSE06's by our DFT code.", "A carrier is widely spread in the hybrid. In so small a cell its exchange with itself and the size correction then make its level too deep, so that isn't settled. In our tests such acceptors came out 0.15 to 0.35 eV deeper than measured.", "As the Fermi level rises through the gap, the defect's charge goes from 0 to −1. (0/−1) isn't settled, and came out 0.20 eV above the valence-band top and 1.69 eV below the conduction-band bottom. No positive state was found to be stable in the gap (though the crossing (+1/0) lies only 0.15 eV inside the valence band).", "Counting from the valence-band top, the study from r²SCAN's energies, in the same gap, has (0/−1) shallow, about 0.049 eV from the valence-band top by a hydrogen-like model.", "At a charge of −1, it has 2 P at 2.35 Å and 2 As at 2.42 Å, where Si had 2 P at 2.26 Å and 2 As at 2.35 Å. At a charge of 0, with one unpaired electron and 46% of the atoms' spin on three As and three P, it has 2 P at 2.35 Å and 2 As at 2.42 to 2.45 Å, where Si had 2 P at 2.26 Å and 2 As at 2.35 Å.", "At a charge of 0 a carrier has a wide orbital, which in so small a cell gains up to 0.12 eV too much by exchange with itself, so it may be bound that much less."], "on_the_method": {"known_error": "Only two deep acceptors' levels were checked, which were 0.06 and 0.13 eV deeper than measured."}}, "run_times": {"this_property": ["Our DFT code, r²SCAN single point (8 atoms, 72 k-points): 10 s on 4 vCPUs (AMD EPYC).", "Our DFT code, HSE06 single point with band energies (8 atoms, 4×4×4 k-mesh, bands at 3 k-points): 42 s on 16 vCPUs (AMD EPYC).", "Our DFT code, r²SCAN single point with band energies (8 atoms, 5×5×5 k-mesh, bands at 4 k-points): 11 s on 4 vCPUs (AMD EPYC).", "Our DFT code, r²SCAN DFPT Γ-point phonons, permittivity and Born charges with their ground state (8 atoms, 96 k-points, further k-points of its own for the field's response): 31 s on 16 vCPUs (AMD EPYC).", "pydefect, finite-size charge corrections, 10 runs: 1 to 3 s each on 4 vCPUs (AMD EPYC), summing to 19 s.", "Its runs, timed or not, include those on the perfect crystal, and the semilocal search for the defect's structures."]}}